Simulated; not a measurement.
{"formula": "La3GaBr3", "space_group": "Pm-3m", "property": "orbital make-up of the electronic states", "method": {"name": "r²SCAN+rVV10, with Löwdin's projections of the states", "program": "our DFT code", "known_error": "In our tests on 61 crystals, our DFT code and VASP agreed within 0.05 eV on a centre and 1 point on a share nine times in ten, but another choice of orbitals often changes a share by 10 to 60% of itself, and typically moves a centre by 0.1 eV, or by 0.3 for an early metal's d and 0.7 for a metal's p."}, "notes": ["Our DFT code projects the states on free atoms' orbitals, made orthogonal by Löwdin's method, and our own script averages over energy, so counts and shares are approximate.", "A shell's centre is the mean energy of the middle 80% of its filled states, over all its element's atoms, and its marks are the means around their 10% and 90% points. Its count includes its share of the bonds, so a formally empty shell has one too.", "Energies are from the Fermi level, and states are counted down to −12 eV, or −17 for La 5d, Ga 4s, Ga 4p and Br 4p. A shell may have gaps between its marks, so its centre is a mean and needn't be a level. Weight in a distant band can pull a mark far out, and the centre too.", "Densities of states are of both spins, and are converged to about 5%, except beside narrow peaks and in dips. Those at the Fermi level are averaged over about 0.1 eV, so beside a steep edge they take in its tail.", "The rest of the states lies in shells that aren't named, such as most elements' outer s, or in no orbital, as between the atoms. Most metals' empty p shells aren't projected on, so their neighbours' counts and shares take in part of that weight.", "The d shell of La is wide enough to take in part of the neighbours' states, so its weight in the filled states and at the Fermi level can be too high.", "The f shell of La is empty in the free atom, so its count is mixed in from other states, and its weight in the filled states and at the Fermi level depends much on the projection.", "These states are calculated without spin–orbit coupling, which would split Br 4p."], "values": {"filled_shells": {"La 5d": {"electrons_per_atom": 2.0, "centre_eV": -2.73, "lower_mark_eV": -6.5, "upper_mark_eV": -0.6}, "La 4f": {"electrons_per_atom": 0.1, "centre_eV": -2.61, "lower_mark_eV": -6.1, "upper_mark_eV": -0.2}, "Ga 4s": {"electrons_per_atom": 1.2, "centre_eV": -5.84, "lower_mark_eV": -6.6, "upper_mark_eV": -4.8}, "Ga 4p": {"electrons_per_atom": 2.2, "centre_eV": -1.4, "lower_mark_eV": -2.0, "upper_mark_eV": -0.8}, "Br 4p": {"electrons_per_atom": 5.2, "centre_eV": -6.04, "lower_mark_eV": -6.7, "upper_mark_eV": -5.3}}, "states_at_the_fermi_level_per_eV_per_atom": 0.23, "mean_states_per_eV_per_atom_in_ranges_from_the_fermi_level": {"−1.5 to 0 eV": 0.46, "−0.3 to 0 eV": 0.22, "0 to 0.3 eV": 0.37, "0 to 1.5 eV": 2.64}, "shares_at_the_fermi_level_percent": {"La 5d": 65, "La 4f": 18, "Ga 4p": 11, "Br 4p": 1, "the rest": 5}, "states_at_the_fermi_level_per_eV_per_atom_of_its_element": {"La 5d": 0.35, "La 4f": 0.098, "Ga 4s": 0.003, "Ga 4p": 0.18, "Br 4p": 0.006}}, "structure": {"cell": {"a": 6.107}, "sites": [["La", "3c", 0, 0.5, 0.5], ["Ga", "1b", 0.5, 0.5, 0.5], ["Br", "3d", 0.5, 0, 0]], "relaxed_in": "r²SCAN+rVV10", "starting_structure": "a measured one from the Crystallography Open Database"}, "ground_state": {"method": "r²SCAN+rVV10", "program": "our DFT code", "energy_above_hull_meV_per_atom": 0, "magnetic_order": "none"}, "notes_on_the_results": {"notes": ["Within 1.5 eV of the Fermi level the density of states, per eV and atom and averaged over about 0.1 eV, is highest (11.15) at the upper end of that range. Within 1.5 eV of the Fermi level it is lowest (0.12) at −0.65 eV."]}, "run_times": {"this_property": ["Our DFT code, r²SCAN+rVV10 single point with density of states (7 atoms, 6×6×6 k-mesh, 11×11×11 k-mesh for the density of states): 22 s on 4 vCPUs (AMD EPYC)."]}}